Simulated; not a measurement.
{"step": "Si2Cl6* → 2 SiCl3*", "covered_by": "Cl*, 8 in the cell, or 6.8 a nm²", "face": "CoSi(100)", "about": "Part of a network of reactions for the thermal atomic layer deposition of CoSi on itself. The slab was cut from the crystal at rev-vdW-DF2's lattice (a = 4.419 Å), and is 7.5 Å thick, with its lowest 50% of atoms held and Co and Si outermost. In rev-vdW-DF2 it had the lowest surface energy, by only 1 to 3%, of 29 endings of 6 low-index faces that aren't polar, each in its smallest cell, at chemical potentials midway between those of the film's equilibria with its two neighbouring solids. In rev-vdW-DF2's tests of this slab with Cl, CO and an adatom, a finer k-mesh than the energies' moved an energy of adsorption by up to 0.008 eV (0.5%), a wider cell (where the site was the same) by 0.005 eV (0.3%), and more held layers by 0.01 eV (0.7%), where the percentages are of those energies' mean size. The clean slab has no moment in rev-vdW-DF2, but r²SCAN+rVV10 has a magnetic state that is 20 meV an atom lower, which isn't used.", "method": "Plane-wave PAW DFT in our DFT code. rev-vdW-DF2 made the structures and vibrations, from starts that learned potentials proposed, and r²SCAN+rVV10, optB88-vdW and RPBE are single points on those structures. optB88-vdW is close kin to rev-vdW-DF2, so their agreement shows little. RPBE has no dispersion, so it binds large fragments too weakly, to the slab and to each other. A star marks what is adsorbed. Energies are electronic, with no zero-point energy unless they say so. PET-MAD ran with D3 dispersion. The slab is Co48Si48, with its lowest 48 atoms held, in a cell of 1.17 nm² by 25 Å, with a dipole correction. Its k-mesh is 2×2 shifted for structures and 3×3 for energies, which are extrapolated from a Gaussian smearing of 0.2 eV. Each energy had a search for lower electronic states. rev-vdW-DF2's also tested for a magnet, and the other methods have spin only where it found one. In a bond or a structure the slab's atoms are marked (s) and the layer's (l), and z is from the slab's highest atom under the layer alone. Atoms count as bonded within 1.22 times the sum of their covalent radii plus 0.1 Å, and hollows of different stacking aren't told apart. Wavenumbers are with the slab held still, so by the reduced mass the stretch of a bond to one of its atoms is too low, by up to about half where that atom is much the lighter. The layer is held still too, so the stretch of a heavy atom's bond to one of its light atoms can be several times too low. The layer's copies are spectators, and whatever the equation names is added to them. Every structure has that same count, which stay whole on the slab but are arranged anew, and its energy is taken against the layer alone, as its own search arranged it, which needn't be the lowest way. What is added can squeeze the spectators into the rest of a small cell, which can cost more than on a wide face at this coverage. Only a metal atom that is added, bare or in a complex, may bond to spectators, and not if one of its ligands is their like. Any other bond to one counts as another species, and so as another step. Whether such a layer would form, or last at a process's temperature, isn't tested here. Each reactant and product is at its lowest found, in a cell of its own with the whole layer. But Si2Cl6* was sought by landing the free molecule, so a lower form may lie behind a barrier. A path may pass through such a form, and the values still count from the given one.", "the_layer_alone_in_rev-vdW-DF2": {"copies_by_their_bonds": {"Cl to 1 Co and 1 Si": 4, "Cl to 1 Co": 2, "Cl to 1 Si": 2}}, "search": "The learned potential PET-MAD began 36 scans and 80 guesses with the bonds half made, tried tops in 96 further arrangements of the spectators, and refined the lowest. DFT tried 1 of its lowest paths, and a lower one may exist. Moves between sites, of the spectators too, are taken to be faster than the step.", "known_errors": ["Against 15 barriers of small molecules on Ru, Rh, Ir and NiAl, derived from measurements (three are those of functionals that match molecular beams, one of them RPBE), the mean absolute error was 0.41 eV (46% of the mean size) in rev-vdW-DF2, 0.50 (55%) in r²SCAN+rVV10, 0.35 (39%) in optB88-vdW and 0.16 (18%) in RPBE. On average rev-vdW-DF2 put the 7 from the gas 0.56 eV (77%) too low, the 5 splittings on the surface 0.29 eV (31%) too low and the 3 recombinations 0.28 eV (22%) too high. In rev-vdW-DF2, 29 differences between them of over 0.2 eV (0.87 on average) were 58% off, and 86% had the right sign. So rev-vdW-DF2 missed our pass mark (0.2 eV and 25%, with differences under 50% off and 85% right in sign). RPBE met it. Trends between faces are barely tested. No measured case had a halogen, a precursor or a large ligand, or was on Mo or a silicide.", "That check is of clean faces. Among spectators only two values were checked, water's binding among O on Ru and CO's barrier to burning among O on Rh (with 0.44 of a layer, against the measured 0.5), and the mean absolute error was 0.18 eV (20% of the mean size) in rev-vdW-DF2, 0.33 (37%) in r²SCAN+rVV10, 0.18 (21%) in optB88-vdW and 0.27 (30%) in RPBE. These are too few for a pass.", "A lower arrangement may exist. A fragment that is no step's reactant has seldom had such a start.", "Of 161 random states and tops on covered faces, a search twice as long from another seed found one lower by over 0.1 eV for 29 (18%), by 1.12 eV at most, and only a higher one for 25. It found one for 1 of the 2 that had none.", "In 14 random cases with no spin in the narrower cells, VASP's r²SCAN+rVV10 gave the saddles' heights over their two ends within 0.008 eV of this program's on average (1.0% of their mean size), and 0.04 eV at worst."], "outcome": "On the lowest proposed path DFT couldn't converge this step's saddle, so the barrier is only an estimate, which may be too high or too low. The top is no stationary point: DFT relaxed it with its reacting coordinates held where PET-MAD's path was highest, and with springs on any other bond within the adsorbate that was about to part. Its distances from the slab were held too, as a first relaxation slid away from that point or was otherwise unsound. ", "top_above_the_reactants_eV": {"clean": {"rev-vdW-DF2": 0.24, "r²SCAN+rVV10": 0.35, "optB88-vdW": 0.3, "RPBE": 0.46}}, "top_above_the_free_molecule_eV": {"clean": {"rev-vdW-DF2": -1.5, "r²SCAN+rVV10": -1.51, "optB88-vdW": -1.47, "RPBE": 0.61}}, "in_rev-vdW-DF2": {"apart": {"Si2Cl6*": "it lies clear of the slab"}, "at_the_top": {"bonds_to_the_slab_Å": {"Cl1–Co(s)": [2.22], "Si5–Si(s)": [2.43], "Cl6–Co(s)": [2.24], "Cl7–Co(s)": [2.35]}, "own_bonds_Å": {"Cl1–Si2": 2.25, "Si2–Cl3": 2.1, "Si2–Cl4": 2.09, "Si5–Cl6": 2.2, "Si5–Cl7": 2.2, "Si5–Cl8": 2.07}, "bader_charge_e": -0.36, "bader_charges_e": {"Cl1": -0.61, "Si2": 1.85, "Cl3": -0.68, "Cl4": -0.68, "Si5": 1.67, "Cl6": -0.61, "Cl7": -0.62, "Cl8": -0.68}, "work_function_eV": {"the_layer_alone": 6.11, "with_it": 5.77}, "moment_of_the_cell_μB": 0.04, "wavenumbers_cm-1": "19i 27 50 57 79 85 90 99 108 112 137 154 157 179 184 209 225 258 292 344 380 444 491 522", "to_the_nearest_spectators_Å": ["Si2–Cl(l) 3.04", "Cl7–Cl(l) 3.15", "Cl4–Cl(l) 3.21"], "structure_Å": "Cl1 0.00 0.00 1.83; Si2 0.70 -1.00 3.72; Cl3 0.19 0.60 4.98; Cl4 -0.64 -2.53 4.21; Si5 3.69 0.39 2.15; Cl6 5.79 -0.20 1.91; Cl7 3.51 2.57 1.94; Cl8 3.60 0.17 4.21; Co(s) -0.48 -0.53 -0.27; Si(s) 3.55 0.36 -0.28; Co(s) 5.76 -0.53 -0.30; Co(s) 2.73 2.53 -0.27; Cl(l) 2.42 -2.63 1.81; Cl(l) 0.53 3.58 2.18; Cl(l) -0.66 -3.67 1.21"}}, "notes": ["Si2Cl6* is bound differently on the clean face (Cl to 1 Co (×3); Si to 1 Co), so the two faces' values are of unlike states.", "In RPBE the reactant lies above the free molecule at this structure, so barriers and rates from that state mean little there."], "doubts": ["Some of these results are doubtful; see the notes after them."], "notes_on_the_results": {"doubts": ["In rev-vdW-DF2 2 of 5 starts of Si2Cl6* on the clean face didn't stay as they were. The lowest of those became SiCl2SiCl3* + Cl*, 0.03 eV above the given state, which may be short-lived.", "The top has a moment, but r²SCAN+rVV10 would make the whole slab a magnet. So that method ran without spin, and its energy includes rev-vdW-DF2's change with spin, of -0.02 eV."]}, "run_times": ["a search for a fragment's layers with the learned potential PET-MAD (114 atoms): 3,923 s on 16 vCPUs (AMD EPYC).", "anneals by molecular dynamics, and relaxations with a learned potential, and not DFT (104 atoms): 164 s on one shared H100.", "relaxations with a learned potential, and not DFT (104 atoms): 1 s on one shared H100.", "rev-vdW-DF2 relaxation of a slab in our DFT code, 5 runs (104 atoms): 70 to 131 s each on 16 vCPUs (AMD EPYC).", "rev-vdW-DF2 single point on a slab in our DFT code, with a search for lower electronic states, 4 runs (104 to 112 atoms): 36 to 2,172 s each on 16 vCPUs (AMD EPYC, Intel Xeon).", "a search for a fragment's poses with the learned potential PET-MAD (104 atoms): 1,308 s on 16 vCPUs (AMD EPYC).", "a search for a step's saddles with the learned potential PET-MAD, 2 runs (104 to 112 atoms): 968 to 4,464 s each on 16 vCPUs (AMD EPYC, Intel Xeon).", "a search for a fragment's poses among spectators with the learned potential PET-MAD (112 atoms): 531 s on 16 vCPUs (AMD EPYC).", "rev-vdW-DF2 search for a saddle and its ends in our DFT code, with the learned potential PET-MAD choosing the steps (112 atoms): 7,110 s on 16 vCPUs (Intel Xeon).", "r²SCAN+rVV10 single point on a slab in our DFT code, with a search for lower electronic states, 2 runs (104 to 112 atoms): 166 to 218 s each on 16 vCPUs (AMD EPYC).", "optB88-vdW single point on a slab in our DFT code, with a search for lower electronic states (104 atoms): 77 s on 16 vCPUs (AMD EPYC).", "RPBE single point on a slab in our DFT code, with a search for lower electronic states (104 atoms): 56 s on 16 vCPUs (AMD EPYC).", "rev-vdW-DF2 relaxation of a held top in our DFT code, with the learned potential PET-MAD choosing the steps (112 atoms): 141 s on 16 vCPUs (Intel Xeon).", "optB88-vdW single point on a slab in our DFT code, with a search for lower electronic states (112 atoms): 746 s on 32 vCPUs (AMD EPYC).", "RPBE single point on a slab in our DFT code, with a search for lower electronic states (112 atoms): 838 s on 32 vCPUs (AMD EPYC).", "rev-vdW-DF2 force constants of an adsorbate by finite differences in our DFT code, 2 runs (112 atoms): 461 to 759 s each on 16 vCPUs (AMD EPYC, Intel Xeon)."]}